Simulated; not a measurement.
{"pair": "Sc–Ni", "atomic_numbers": [21, 28], "series": ["Short-range repulsion between Sc and another atom", "Short-range repulsion between Ni and another atom"], "about": "The energy of two neutral atoms as they're pushed together, over that of the separate atoms in the same method. It sets how an ion scatters and slows in plasma etching, sputtering and implantation. Each value is that of the lowest electronic state found with the nuclei at rest. A real collision can be too fast to stay in that state, and can eject electrons, and in a solid the neighbours change the last few eV.", "method": "All-electron calculations in PySCF, spin-unrestricted, with scalar relativity (spin-free X2C), Gaussian nuclei, density fitting and no spin–orbit coupling. The basis is Dyall's uncontracted all-electron triple-zeta one, to which we added even-tempered diffuse functions, and d and f functions in its gaps. It has no counterpoise correction. Of the functionals, r²SCAN is the main one, and only ωB97M-V has a term for dispersion.", "search": "At each distance r²SCAN searched the spins and the numbers of filled σ, π, δ and φ orbitals, in the like double-zeta basis, with real orbitals and the symmetry C2v. It moved one electron at a time, tried the neighbouring distances' configurations and orbitals, and tried opposite spins on the two atoms. The other methods ranked up to twelve of its configurations within 2 eV of its lowest, in that basis. Its own lowest few and each of theirs were then run in the triple-zeta basis, where each method gives its lowest. They all start from r²SCAN's orbitals, so they can miss a state that it puts higher or lacks, as where Hartree–Fock would part the two spins further, or slide into another of the same symmetry. No solution's stability was tested, so one may be a saddle point, and too high. For each free atom, up to eight within 2 eV were run in every method. A d-block atom was also run from every high-spin filling of its s and d orbitals, and of their hybrids. Under about 100 eV, Hartree–Fock then made a like search of its own for the pair, and gives the lower of its two results. MP2 and CCSD(T) weren't run on that search's states.", "correlated_methods": "CCSD(T) is unrestricted MP2 in the triple-zeta basis, plus the difference between CCSD(T) and MP2 in the double-zeta one, without its highest empty orbitals. For the pair it's the lowest over the configurations that are lowest in r²SCAN, ωB97M-V or MP2. A run with an amplitude over 0.6 has broken down, and isn't counted, for the pair or for an atom. CCSD(T) also needs the same Hartree–Fock determinant in both bases. So under 100 eV it isn't given where a jump in the difference between their MP2 correlation energies suggests otherwise, as at about 0.2% of points. MP2 and CCSD(T) correlate the outer 29 of the 49 electrons, and are given only at distances where a gap still lies between those and the rest. In MP2 tests of four heavy pairs that freeze shallow shells, that raised the repulsion by up to 4% at 20 to 110 eV, and by up to 16% at a few eV.", "formulas": "ZBL, Kr–C and Molière aren't calculations of this pair. They're the general screened Coulomb formulas that simulators of sputtering and implantation use, with the last two on Firsov's screening length, as in SDTrimSP's manual (Mutzke et al., report IPP 2019-02).", "numerical_checks": "A sample of 89 pairs was searched again, about twice as widely. Atoms with open d shells are the hardest to search, and there is one such atom in 39 of those pairs, and two in 14. Of the sample's 1845 distances, the second search was over 0.05 eV lower at 5 (at worst by 0.08 eV, for Mg–La at 2.2 Å, or 4% of its energy of 2.11 eV), and the first at 4 (at worst by 0.12 eV, for Br–Zr at 2 Å, or 7.1% of its energy of -1.67 eV). At 24 test geometries of 12 pairs, a much finer grid, exact integrals on the same density, and dropping fewer nearly dependent functions each moved r²SCAN's repulsion by at most 0.004 eV, and at most 0.7%.", "lab_check": "This sort of pair hasn't been checked against measurements, which we have only for pairs of noble gases. Pairs of noble gases missed our check against 26 curves of 14 pairs, which were fitted to the scattering of fast beams between 1954 and 1974, and mostly come from one review (Leonas, Sov. Phys. Usp. 15, 266 (1973)). At the middles of those curves, from 0.4 to 78 eV, r²SCAN's closest approach is off by a mean 5.4% (the mark was 5%, the signed mean is +3.7% and the worst 13%), CCSD(T)'s by 5.4% and the ZBL formula's by 9.7%. In its changes between pairs, of a mean 0.61 Å, r²SCAN is off by 21% (the mark was a third), with the right sign in 219 of the 222 over 0.1 Å.", "doubts": ["Some of these results are doubtful; see the notes after them."], "free_atoms_in_r²SCAN": {"Sc": {"spin": 1, "highest_filled_level_eV": -3.69}, "Ni": {"spin": 2, "highest_filled_level_eV": -5.01}}, "energies_eV": [{"distance_Å": 0.2, "r²SCAN": 10899.3, "LDA": 10879.2, "PBE0": 10895.4, "ωB97M-V": 10901.2, "Hartree–Fock": 10909.1, "ZBL": 10692.8, "Kr–C": 10749.9, "Molière": 10421.7}, {"distance_Å": 0.25, "r²SCAN": 6659.1, "LDA": 6642.5, "PBE0": 6655.6, "ωB97M-V": 6660.0, "Hartree–Fock": 6665.7, "MP2": 6664.7, "CCSD(T)": 6664.1, "ZBL": 6614.9, "Kr–C": 6728.4, "Molière": 6651.5}, {"distance_Å": 0.3, "r²SCAN": 4266.4, "LDA": 4253.2, "PBE0": 4263.8, "ωB97M-V": 4267.4, "Hartree–Fock": 4270.2, "MP2": 4270.1, "CCSD(T)": 4269.3, "ZBL": 4329.9, "Kr–C": 4455.6, "Molière": 4532.2}, {"distance_Å": 0.35, "r²SCAN": 2874.2, "LDA": 2863.1, "PBE0": 2872.2, "ωB97M-V": 2875.4, "Hartree–Fock": 2877.4, "MP2": 2877.4, "CCSD(T)": 2876.6, "ZBL": 2955.2, "Kr–C": 3070.5, "Molière": 3233.0}, {"distance_Å": 0.4, "r²SCAN": 2029.9, "LDA": 2020.4, "PBE0": 2028.5, "ωB97M-V": 2031.3, "Hartree–Fock": 2033.9, "MP2": 2033.3, "CCSD(T)": 2032.6, "ZBL": 2084.1, "Kr–C": 2180.8, "Molière": 2383.3}, {"distance_Å": 0.45, "r²SCAN": 1481.4, "LDA": 1473.5, "PBE0": 1480.4, "ωB97M-V": 1482.9, "Hartree–Fock": 1486.0, "MP2": 1484.8, "CCSD(T)": 1484.2, "ZBL": 1509.0, "Kr–C": 1586.5, "Molière": 1799.7}, {"distance_Å": 0.5, "r²SCAN": 1070.4, "LDA": 1063.7, "PBE0": 1069.9, "ωB97M-V": 1072.3, "Hartree–Fock": 1075.9, "MP2": 1072.9, "CCSD(T)": 1073.2, "ZBL": 1116.6, "Kr–C": 1177.3, "Molière": 1383.5}, {"distance_Å": 0.6, "r²SCAN": 546.2, "LDA": 541.5, "PBE0": 545.9, "ωB97M-V": 547.6, "Hartree–Fock": 550.1, "MP2": 547.1, "CCSD(T)": 547.4, "ZBL": 643.5, "Kr–C": 680.2, "Molière": 849.3}, {"distance_Å": 0.7, "r²SCAN": 294.2, "LDA": 290.6, "PBE0": 294.3, "ωB97M-V": 295.6, "Hartree–Fock": 298.5, "MP2": 294.6, "CCSD(T)": 295.3, "ZBL": 390.6, "Kr–C": 413.3, "Molière": 539.7}, {"distance_Å": 0.8, "r²SCAN": 168.1, "LDA": 165.0, "PBE0": 168.3, "ωB97M-V": 169.4, "Hartree–Fock": 173.3, "MP2": 168.0, "CCSD(T)": 169.2, "ZBL": 246.4, "Kr–C": 261.0, "Molière": 351.0}, {"distance_Å": 0.9, "r²SCAN": 99.62, "LDA": 96.91, "PBE0": 100.1, "ωB97M-V": 101.1, "Hartree–Fock": 106.0, "MP2": 99.12, "CCSD(T)": 101.0, "ZBL": 160.2, "Kr–C": 169.8, "Molière": 232.2}, {"distance_Å": 1.0, "r²SCAN": 59.2, "LDA": 56.66, "PBE0": 59.9, "ωB97M-V": 60.8, "Hartree–Fock": 66.63, "MP2": 58.17, "CCSD(T)": 60.62, "ZBL": 106.6, "Kr–C": 113.0, "Molière": 155.6}, {"distance_Å": 1.1, "r²SCAN": 34.2, "LDA": 31.76, "PBE0": 35.07, "ωB97M-V": 35.89, "Hartree–Fock": 42.31, "MP2": 32.39, "CCSD(T)": 35.59, "ZBL": 72.46, "Kr–C": 76.63, "Molière": 105.3}, {"distance_Å": 1.2, "r²SCAN": 18.79, "LDA": 16.45, "PBE0": 19.81, "ωB97M-V": 20.56, "Hartree–Fock": 27.24, "MP2": 16.4, "CCSD(T)": 20.12, "ZBL": 50.11, "Kr–C": 52.68, "Molière": 71.89}, {"distance_Å": 1.3, "r²SCAN": 9.542, "LDA": 7.28, "PBE0": 10.65, "ωB97M-V": 11.31, "Hartree–Fock": 18.22, "MP2": 6.709, "CCSD(T)": 10.68, "ZBL": 35.21, "Kr–C": 36.62, "Molière": 49.42}, {"distance_Å": 1.4, "r²SCAN": 4.068, "LDA": 1.818, "PBE0": 5.194, "ωB97M-V": 5.821, "Hartree–Fock": 13.0, "CCSD(T)": 5.041, "ZBL": 25.11, "Kr–C": 25.69, "Molière": 34.18}, {"distance_Å": 1.5, "r²SCAN": 0.866, "LDA": -1.32, "PBE0": 2.043, "ωB97M-V": 2.654, "Hartree–Fock": 9.961, "MP2": -2.267, "CCSD(T)": 1.756, "ZBL": 18.14, "Kr–C": 18.15, "Molière": 23.76}, {"distance_Å": 1.6, "r²SCAN": -0.961, "LDA": -3.091, "PBE0": 0.248, "ωB97M-V": 0.854, "Hartree–Fock": 7.867, "MP2": -4.001, "CCSD(T)": -0.139, "ZBL": 13.27, "Kr–C": 12.9, "Molière": 16.59}, {"distance_Å": 1.8, "r²SCAN": -2.523, "LDA": -4.557, "PBE0": -1.289, "ωB97M-V": -0.681, "Hartree–Fock": 4.836, "MP2": -5.584, "CCSD(T)": -1.81, "ZBL": 7.342, "Kr–C": 6.613, "Molière": 8.178}], "closest_approach": {"about": "The turning point of a head-on collision with that energy in the centre-of-mass frame, by interpolating each method's energies.", "values": [{"energy_eV": 1, "distance_Å": {"r²SCAN": 1.494, "LDA": 1.421, "PBE0": 1.55, "ωB97M-V": 1.589, "MP2": 1.399, "CCSD(T)": 1.533, "ZBL": 2.578, "Kr–C": 2.387, "Molière": 2.414}, "formulas'_errors_in_%_of_r²SCAN's_distance": {"ZBL": 72.5, "Kr–C": 59.7, "Molière": 61.5}, "of_the_methods_but_Hartree–Fock": {"spread_in_%_of_r²SCAN's_distance": 12.7, "against_ZBL": "all stop the atoms closer together"}}, {"energy_eV": 3, "distance_Å": {"r²SCAN": 1.428, "LDA": 1.373, "PBE0": 1.463, "ωB97M-V": 1.486, "MP2": 1.358, "CCSD(T)": 1.455, "ZBL": 2.13, "Kr–C": 2.042, "Molière": 2.09}, "formulas'_errors_in_%_of_r²SCAN's_distance": {"ZBL": 49.2, "Kr–C": 43.0, "Molière": 46.4}, "of_the_methods_but_Hartree–Fock": {"spread_in_%_of_r²SCAN's_distance": 9.0, "against_ZBL": "all stop the atoms closer together"}}, {"energy_eV": 10, "distance_Å": {"r²SCAN": 1.294, "LDA": 1.265, "PBE0": 1.31, "ωB97M-V": 1.32, "Hartree–Fock": 1.498, "MP2": 1.26, "CCSD(T)": 1.31, "ZBL": 1.694, "Kr–C": 1.676, "Molière": 1.743}, "formulas'_errors_in_%_of_r²SCAN's_distance": {"ZBL": 30.9, "Kr–C": 29.5, "Molière": 34.7}, "of_the_methods_but_Hartree–Fock": {"spread_in_%_of_r²SCAN's_distance": 4.6, "against_ZBL": "all stop the atoms closer together"}}, {"energy_eV": 30, "distance_Å": {"r²SCAN": 1.123, "LDA": 1.109, "PBE0": 1.128, "ωB97M-V": 1.133, "Hartree–Fock": 1.177, "MP2": 1.112, "CCSD(T)": 1.131, "ZBL": 1.347, "Kr–C": 1.356, "Molière": 1.436}, "formulas'_errors_in_%_of_r²SCAN's_distance": {"ZBL": 20.0, "Kr–C": 20.8, "Molière": 27.9}, "of_the_methods_but_Hartree–Fock": {"spread_in_%_of_r²SCAN's_distance": 2.1, "against_ZBL": "all stop the atoms closer together"}}, {"energy_eV": 100, "distance_Å": {"r²SCAN": 0.899, "LDA": 0.894, "PBE0": 0.9, "ωB97M-V": 0.902, "Hartree–Fock": 0.912, "MP2": 0.898, "CCSD(T)": 0.902, "ZBL": 1.016, "Kr–C": 1.031, "Molière": 1.113}, "formulas'_errors_in_%_of_r²SCAN's_distance": {"ZBL": 13.0, "Kr–C": 14.7, "Molière": 23.8}, "of_the_methods_but_Hartree–Fock": {"spread_in_%_of_r²SCAN's_distance": 0.9, "against_ZBL": "all stop the atoms closer together"}}, {"energy_eV": 300, "distance_Å": {"r²SCAN": 0.697, "LDA": 0.695, "PBE0": 0.697, "ωB97M-V": 0.697, "Hartree–Fock": 0.699, "MP2": 0.697, "CCSD(T)": 0.697, "ZBL": 0.756, "Kr–C": 0.769, "Molière": 0.838}, "formulas'_errors_in_%_of_r²SCAN's_distance": {"ZBL": 8.6, "Kr–C": 10.4, "Molière": 20.2}, "of_the_methods_but_Hartree–Fock": {"spread_in_%_of_r²SCAN's_distance": 0.4, "against_ZBL": "all stop the atoms closer together"}}, {"energy_eV": 1000, "distance_Å": {"r²SCAN": 0.51, "LDA": 0.509, "PBE0": 0.51, "ωB97M-V": 0.51, "Hartree–Fock": 0.511, "MP2": 0.51, "CCSD(T)": 0.511, "ZBL": 0.519, "Kr–C": 0.529, "Molière": 0.566}, "formulas'_errors_in_%_of_r²SCAN's_distance": {"ZBL": 1.8, "Kr–C": 3.6, "Molière": 10.9}, "of_the_methods_but_Hartree–Fock": {"spread_in_%_of_r²SCAN's_distance": 0.3, "against_ZBL": "all stop the atoms closer together"}}, {"energy_eV": 3000, "distance_Å": {"r²SCAN": 0.3442, "LDA": 0.3437, "PBE0": 0.3442, "ωB97M-V": 0.3443, "Hartree–Fock": 0.3444, "MP2": 0.3444, "CCSD(T)": 0.3444, "ZBL": 0.3479, "Kr–C": 0.3533, "Molière": 0.3618}, "formulas'_errors_in_%_of_r²SCAN's_distance": {"ZBL": 1.1, "Kr–C": 2.6, "Molière": 5.1}, "of_the_methods_but_Hartree–Fock": {"spread_in_%_of_r²SCAN's_distance": 0.2, "against_ZBL": "all stop the atoms closer together"}}]}, "momentum_transfer_cross_section": {"about": "The classical scattering integral of 1 − cos θ over the impact area, at that energy in the centre-of-mass frame, by our own quadrature. A calculated curve counts only where it's positive, so the pair's attraction is left out. The nuclear stopping is the energy that the moving atom loses to one at rest, integrated over the impact area, and so is that area times half its loss in a head-on collision. It's for the elements' mean masses, and leaves out electronic stopping.", "values": [{"energy_eV": 100, "area_Å²": {"r²SCAN": 2.97, "LDA": 2.93, "PBE0": 2.97, "ωB97M-V": 2.98, "MP2": 2.96, "CCSD(T)": 2.99, "ZBL": 3.86, "Kr–C": 3.97, "Molière": 4.57}, "formulas'_errors_in_%_of_r²SCAN's_area": {"ZBL": 30.3, "Kr–C": 34.0, "Molière": 54.2}, "nuclear_stopping": {"Sc on Ni": {"energy_in_the_laboratory_eV": 177, "eV_Å²": {"r²SCAN": 257.0, "ZBL": 335.0}}, "Ni on Sc": {"energy_in_the_laboratory_eV": 231, "eV_Å²": {"r²SCAN": 336.0, "ZBL": 438.0}}}}, {"energy_eV": 300, "area_Å²": {"r²SCAN": 1.83, "LDA": 1.82, "PBE0": 1.83, "ωB97M-V": 1.83, "MP2": 1.84, "CCSD(T)": 1.84, "ZBL": 2.21, "Kr–C": 2.29, "Molière": 2.71}, "formulas'_errors_in_%_of_r²SCAN's_area": {"ZBL": 20.9, "Kr–C": 25.0, "Molière": 47.9}, "nuclear_stopping": {"Sc on Ni": {"energy_in_the_laboratory_eV": 530, "eV_Å²": {"r²SCAN": 477.0, "ZBL": 576.0}}, "Ni on Sc": {"energy_in_the_laboratory_eV": 692, "eV_Å²": {"r²SCAN": 622.0, "ZBL": 752.0}}}}, {"energy_eV": 1000, "area_Å²": {"r²SCAN": 1.0, "LDA": 0.998, "PBE0": 1.0, "ωB97M-V": 1.0, "MP2": 1.0, "CCSD(T)": 1.0, "ZBL": 1.09, "Kr–C": 1.13, "Molière": 1.33}, "formulas'_errors_in_%_of_r²SCAN's_area": {"ZBL": 8.9, "Kr–C": 12.9, "Molière": 32.4}, "nuclear_stopping": {"Sc on Ni": {"energy_in_the_laboratory_eV": 1766, "eV_Å²": {"r²SCAN": 869.0, "ZBL": 947.0}}, "Ni on Sc": {"energy_in_the_laboratory_eV": 2306, "eV_Å²": {"r²SCAN": 1130.0, "ZBL": 1240.0}}}}, {"energy_eV": 3000, "area_Å²": {"r²SCAN": 0.507, "LDA": 0.506, "PBE0": 0.507, "ωB97M-V": 0.508, "MP2": 0.508, "CCSD(T)": 0.508, "ZBL": 0.517, "Kr–C": 0.535, "Molière": 0.589}, "formulas'_errors_in_%_of_r²SCAN's_area": {"ZBL": 1.8, "Kr–C": 5.4, "Molière": 16.0}, "nuclear_stopping": {"Sc on Ni": {"energy_in_the_laboratory_eV": 5298, "eV_Å²": {"r²SCAN": 1320.0, "ZBL": 1340.0}}, "Ni on Sc": {"energy_in_the_laboratory_eV": 6917, "eV_Å²": {"r²SCAN": 1720.0, "ZBL": 1760.0}}}}]}, "electronic_states": {"about": "In r²SCAN. The screening is the energy as a share of the bare nuclei's repulsion. The spin is the excess of electrons with one spin over those with the other, or 2S. Where S² is well over S(S + 1), the determinant mixes several spin states, and its spin needn't be the true ground state's. Other methods' spins are given where their lowest configuration's differs. A dipole is positive if the second atom's end is. The next configuration's energy is over the lowest's, and is given only where one that was run lies within 1 eV. It has to differ in its numbers of σ, π, δ or φ electrons, or of doubly filled orbitals.", "values": [{"distance_Å": 0.2, "screening": 0.257, "electrons": "21 σ, 22 π, 6 δ", "spin": 5, "S²": 8.77, "highest_filled_level_eV": -4.71, "dipole_D": 1.38, "starts_tried": 16}, {"distance_Å": 0.25, "screening": 0.197, "electrons": "21 σ, 24 π, 4 δ", "spin": 1, "S²": 0.75, "highest_filled_level_eV": -4.61, "dipole_D": 1.5, "starts_tried": 8}, {"distance_Å": 0.3, "screening": 0.151, "electrons": "21 σ, 24 π, 4 δ", "spin": 1, "S²": 0.76, "highest_filled_level_eV": -4.81, "dipole_D": 1.15, "starts_tried": 9}, {"distance_Å": 0.35, "screening": 0.119, "electrons": "21 σ, 24 π, 4 δ", "spin": 1, "S²": 0.76, "highest_filled_level_eV": -5.15, "dipole_D": 0.61, "starts_tried": 11}, {"distance_Å": 0.4, "screening": 0.0959, "electrons": "21 σ, 24 π, 4 δ", "spin": 1, "S²": 0.75, "highest_filled_level_eV": -5.45, "dipole_D": -1.92, "next_configuration_eV": 0.65, "starts_tried": 15}, {"distance_Å": 0.45, "screening": 0.0787, "electrons": "22 σ, 23 π, 4 δ", "spin": 1, "S²": 0.77, "highest_filled_level_eV": -4.21, "dipole_D": -3.23, "next_configuration_eV": 0.34, "starts_tried": 16}, {"distance_Å": 0.5, "screening": 0.0632, "electrons": "23 σ, 22 π, 4 δ", "spin": 3, "S²": 3.76, "highest_filled_level_eV": -4.51, "dipole_D": -2.0, "next_configuration_eV": 0.94, "starts_tried": 17}, {"distance_Å": 0.6, "screening": 0.0387, "electrons": "24 σ, 21 π, 4 δ", "spin": 1, "S²": 0.77, "highest_filled_level_eV": -3.02, "dipole_D": -1.51, "starts_tried": 13}, {"distance_Å": 0.7, "screening": 0.0243, "electrons": "24 σ, 21 π, 4 δ", "spin": 1, "S²": 0.76, "highest_filled_level_eV": -2.78, "dipole_D": -3.07, "next_configuration_eV": 0.85, "starts_tried": 11}, {"distance_Å": 0.8, "screening": 0.0159, "electrons": "24 σ, 21 π, 4 δ", "spin": 1, "S²": 0.76, "highest_filled_level_eV": -2.82, "dipole_D": -3.82, "next_configuration_eV": 0.75, "starts_tried": 12}, {"distance_Å": 0.9, "screening": 0.0106, "electrons": "24 σ, 21 π, 4 δ", "spin": 1, "S²": 0.77, "highest_filled_level_eV": -2.92, "dipole_D": -4.29, "next_configuration_eV": 0.66, "starts_tried": 14}, {"distance_Å": 1.0, "screening": 0.00699, "electrons": "24 σ, 21 π, 4 δ", "spin": 1, "S²": 0.77, "highest_filled_level_eV": -2.99, "dipole_D": -4.54, "next_configuration_eV": 0.53, "starts_tried": 14}, {"distance_Å": 1.1, "screening": 0.00444, "electrons": "24 σ, 21 π, 4 δ", "spin": 1, "S²": 0.77, "highest_filled_level_eV": -3.02, "dipole_D": -4.56, "next_configuration_eV": 0.37, "starts_tried": 19}, {"distance_Å": 1.2, "screening": 0.00266, "electrons": "24 σ, 21 π, 4 δ", "spin": 1, "S²": 0.78, "highest_filled_level_eV": -2.99, "dipole_D": -4.42, "next_configuration_eV": 0.21, "starts_tried": 19}, {"distance_Å": 1.3, "screening": 0.00147, "electrons": "24 σ, 21 π, 4 δ", "spin": 1, "S²": 0.8, "highest_filled_level_eV": -2.93, "dipole_D": -4.22, "next_configuration_eV": 0.06, "starts_tried": 19}, {"distance_Å": 1.4, "screening": 0.000673, "electrons": "25 σ, 20 π, 4 δ", "spin": 1, "S²": 0.76, "highest_filled_level_eV": -3.28, "dipole_D": -0.84, "next_configuration_eV": 0.08, "starts_tried": 18}, {"distance_Å": 1.5, "screening": 0.000153, "electrons": "25 σ, 20 π, 4 δ", "spin": 1, "S²": 0.76, "highest_filled_level_eV": -3.33, "dipole_D": -0.93, "next_configuration_eV": 0.22, "starts_tried": 18}, {"distance_Å": 1.6, "screening": -0.000182, "electrons": "25 σ, 20 π, 4 δ", "spin": 1, "S²": 0.76, "highest_filled_level_eV": -3.37, "dipole_D": -1.0, "next_configuration_eV": 0.35, "starts_tried": 18}, {"distance_Å": 1.8, "screening": -0.000536, "electrons": "25 σ, 20 π, 4 δ", "spin": 1, "S²": 0.77, "highest_filled_level_eV": -3.47, "dipole_D": -1.2, "next_configuration_eV": 0.57, "starts_tried": 14}]}, "convergence_with_the_basis": [{"distance_Å": 0.35, "r²SCAN_eV": {"double_zeta": 2919.4, "triple_zeta": 2874.2, "quadruple_zeta": 2872.1}, "triple_over_quadruple_in_%": 0.1}, {"distance_Å": 0.7, "r²SCAN_eV": {"double_zeta": 301.4, "triple_zeta": 294.2, "quadruple_zeta": 293.9}, "triple_over_quadruple_in_%": 0.1}, {"distance_Å": 1.1, "r²SCAN_eV": {"double_zeta": 35.86, "triple_zeta": 34.2, "quadruple_zeta": 34.07}, "triple_over_quadruple_in_%": 0.4}, {"distance_Å": 1.4, "r²SCAN_eV": {"double_zeta": 4.524, "triple_zeta": 4.068, "quadruple_zeta": 4.05}, "triple_over_quadruple_in_%": 0.5}], "against_VASP": {"about": "How close VASP's PAW files can come. These are other runs than those above: r²SCAN without spin and with Fermi smearing of 0.3 eV, for the pair and its atoms, so that both codes treat spin and occupations alike. The values are free energies. VASP had its PBE-made files, a cubic box of 11 Å and the stated cutoff. Its error is against PySCF with all electrons, and includes those of its frozen cores, its overlapping spheres, its cutoff and its box, and that of PySCF's basis. The box's reached 3.5% in tests with Cs, at 3 eV. VASP's error is given as a percentage only where the all-electron repulsion is over 3 eV. A null is a run that didn't converge or finish, as VASP's may not where its spheres overlap far.", "values": [{"distance_Å": 0.8, "all_electrons_eV": 167.5, "VASP_eV": {"Sc and Ni at 400 eV": 16.0, "Sc_sv and Ni_pv at 400 eV": 370.6, "Sc_sv_GW and Ni_sv_GW at 900 eV": 251.1}, "error_in_%": {"Sc and Ni at 400 eV": -90.4, "Sc_sv and Ni_pv at 400 eV": 121.2, "Sc_sv_GW and Ni_sv_GW at 900 eV": 49.9}}, {"distance_Å": 0.9, "all_electrons_eV": 99.08, "VASP_eV": {"Sc and Ni at 400 eV": 5.044, "Sc_sv and Ni_pv at 400 eV": 213.7, "Sc_sv_GW and Ni_sv_GW at 900 eV": 137.4}, "error_in_%": {"Sc and Ni at 400 eV": -94.9, "Sc_sv and Ni_pv at 400 eV": 115.6, "Sc_sv_GW and Ni_sv_GW at 900 eV": 38.6}}, {"distance_Å": 1.0, "all_electrons_eV": 58.65, "VASP_eV": {"Sc and Ni at 400 eV": -0.819, "Sc_sv and Ni_pv at 400 eV": 117.4, "Sc_sv_GW and Ni_sv_GW at 900 eV": 73.8}, "error_in_%": {"Sc and Ni at 400 eV": -101.4, "Sc_sv and Ni_pv at 400 eV": 100.2, "Sc_sv_GW and Ni_sv_GW at 900 eV": 25.8}}, {"distance_Å": 1.1, "all_electrons_eV": 33.6, "VASP_eV": {"Sc and Ni at 400 eV": -2.309, "Sc_sv and Ni_pv at 400 eV": 62.6, "Sc_sv_GW and Ni_sv_GW at 900 eV": 39.1}, "error_in_%": {"Sc and Ni at 400 eV": -106.9, "Sc_sv and Ni_pv at 400 eV": 86.3, "Sc_sv_GW and Ni_sv_GW at 900 eV": 16.4}}, {"distance_Å": 1.2, "all_electrons_eV": 18.13, "VASP_eV": {"Sc and Ni at 400 eV": -1.882, "Sc_sv and Ni_pv at 400 eV": 32.25, "Sc_sv_GW and Ni_sv_GW at 900 eV": 20.04}, "error_in_%": {"Sc and Ni at 400 eV": -110.4, "Sc_sv and Ni_pv at 400 eV": 77.9, "Sc_sv_GW and Ni_sv_GW at 900 eV": 10.5}}, {"distance_Å": 1.3, "all_electrons_eV": 8.818, "VASP_eV": {"Sc and Ni at 400 eV": -1.329, "Sc_sv and Ni_pv at 400 eV": 15.69, "Sc_sv_GW and Ni_sv_GW at 900 eV": 9.427}, "error_in_%": {"Sc and Ni at 400 eV": -115.1, "Sc_sv and Ni_pv at 400 eV": 77.9, "Sc_sv_GW and Ni_sv_GW at 900 eV": 6.9}}, {"distance_Å": 1.4, "all_electrons_eV": 3.353, "VASP_eV": {"Sc and Ni at 400 eV": -1.292, "Sc_sv and Ni_pv at 400 eV": 6.783, "Sc_sv_GW and Ni_sv_GW at 900 eV": 3.536}, "error_in_%": {"Sc and Ni at 400 eV": -138.5, "Sc_sv and Ni_pv at 400 eV": 102.3, "Sc_sv_GW and Ni_sv_GW at 900 eV": 5.5}}, {"distance_Å": 1.5, "all_electrons_eV": 0.21, "VASP_eV": {"Sc and Ni at 400 eV": -1.7, "Sc_sv and Ni_pv at 400 eV": 1.99, "Sc_sv_GW and Ni_sv_GW at 900 eV": 0.284}}, {"distance_Å": 1.6, "all_electrons_eV": -1.567, "VASP_eV": {"Sc and Ni at 400 eV": -2.33, "Sc_sv and Ni_pv at 400 eV": -0.616, "Sc_sv_GW and Ni_sv_GW at 900 eV": -1.511}}, {"distance_Å": 1.8, "all_electrons_eV": -3.062, "VASP_eV": {"Sc and Ni at 400 eV": -3.28, "Sc_sv and Ni_pv at 400 eV": -2.763, "Sc_sv_GW and Ni_sv_GW at 900 eV": -3.01}}, {"distance_Å": 2.0, "all_electrons_eV": -3.334, "VASP_eV": {"Sc and Ni at 400 eV": -3.449, "Sc_sv and Ni_pv at 400 eV": -3.209, "Sc_sv_GW and Ni_sv_GW at 900 eV": -3.288}}, {"distance_Å": 2.2, "all_electrons_eV": -3.13, "VASP_eV": {"Sc and Ni at 400 eV": -3.188, "Sc_sv and Ni_pv at 400 eV": -3.062, "Sc_sv_GW and Ni_sv_GW at 900 eV": -3.087}}]}, "notes_on_the_results": {"doubts": ["The free Ni atom was run several times, for different pairs, and ended in determinants within 0.001 eV of each other, which differ in how its open shell is filled. Their highest filled levels run from -5.02 to -4.99 eV, so that level is unsure by 0.6%.", "At 1.2, 1.3, 1.4, 1.5, 1.6, 1.8 Å MP2 is over 1.5 eV and over 10% from CCSD(T), so its second order isn't enough there."]}, "run_times": ["a free atom's levels in PySCF, in r²SCAN and then Hartree–Fock, to choose its frozen core, 2 runs (1 atoms): 14 to 15 s each on 16 vCPUs (AMD EPYC).", "all-electron runs of a free atom in PySCF: a search of its configurations in r²SCAN, and then LDA, PBE0, ωB97M-V, Hartree–Fock, MP2 and CCSD(T), 2 runs (1 atoms): 42 to 123 s each on 16 vCPUs (AMD EPYC).", "all-electron runs of the pair at each distance in PySCF: a search of its configurations in r²SCAN, and then LDA, PBE0, ωB97M-V, Hartree–Fock, MP2 and CCSD(T) (2 atoms): 2,790 s on 32 vCPUs (AMD EPYC).", "a search of the pair's configurations, in all-electron Hartree–Fock in PySCF (2 atoms): 1,642 s on 16 vCPUs (AMD EPYC).", "all-electron runs of a free atom in PySCF, from each high-spin filling of its s and d orbitals: r²SCAN, LDA, PBE0, ωB97M-V, Hartree–Fock, MP2 and CCSD(T), 2 runs (1 atoms): 57 to 142 s each on 16 vCPUs (AMD EPYC).", "all-electron r²SCAN single points without spin in PySCF, of the pair and its atoms (2 atoms): 168 s on 16 vCPUs (AMD EPYC)."]}